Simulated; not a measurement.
{"film": "organosilicate glass (SiCOH) with one methyl group to each Si", "guest": "Ag", "charge": "0", "method": "Plane-wave PAW DFT in our DFT code, at Γ, in fixed periodic cells with one added atom of the guest. Many starts were proposed by a learned potential, and r²SCAN found every structure here, with a cutoff of 330 eV, coarse grids and a held total spin. Energies are single points at those structures, with a free spin and the program's search for lower electronic states, in r²SCAN, r²SCAN+rVV10 and PBEsol at 570 eV, and in HSE06 and DD-PBE0 at 510 eV. (The cutoffs are smooth, and the program's warnings quote their upper ends, 10% higher.) Another method may prefer another site, spin or path than r²SCAN's. DD-PBE0 is PBE0 with 1/ε∞ of exact exchange, here 0.47. A full shell with a wide gap was tested for a magnetic state only in r²SCAN. There is no spin–orbit coupling, and no thermal or zero-point term. A cell's highest filled and lowest empty Kohn–Sham levels are given where they lie at the guest, shifted for its images, which can put them outside the gap.", "cells": "The film is modelled by 5 periodic cells, with no surface, which were chosen from 12 for a low energy and a wide gap. Each was built from chosen groups, with no dangling bond, by Wooten, Winer and Weaire's bond switching on our own rough springs, at a chosen 1.3 g/cm³, so its chemistry is assumed, and a deposited film has more defects. The learned potential PET-MAD-S 1.6 then relaxed each, with or without a brief anneal, and kept whichever of 70 or more local disturbances lowered it, and r²SCAN+rVV10 relaxed it to zero stress. This record uses 3 of them.", "check_against_measurements": "This film and charge haven't been checked. In the method's main check, which it missed, singly charged ions' barriers in SiO₂ and As₂Se₃ were about a quarter too low. Six looser comparisons were from 56% too low to 31% too high, and four disputed or doubtful measurements were missed by factors of 2 to 9.", "known_errors": "Cells' barriers scatter by a median 21% of their mean. A missed chain leaves a barrier too high, and a missed site too low. Searched twice as hard from another seed, 11 barriers under 2.8 eV moved by a mean of 7% (37% at worst). Higher ones are usually too high: 11 moved by a mean of 12% (39% at worst), mostly downwards. The RPA, at r²SCAN's structures, differed from 113 full shells' barriers by a mean of 4%, and VASP's r²SCAN from 14 barriers by 1%. In cells four times as large, 9 barriers at charge +1 moved by a mean of 1.4%, and 3 other saddles weren't found again. Real films have rarer and deeper traps, and other defects, than a few small cells do.", "film_alone": {"atoms_in_a_cell": {"Si": 22, "C": 22, "O": 33, "H": 66}, "density_g_per_cm3": 1.5, "r²SCAN_permittivity_at_Γ_as_a_median_of_three_cells": {"static": 3.07, "optical": 2.14}, "gap_at_Γ_eV": {"r²SCAN": 6.06, "r²SCAN+rVV10": 5.91, "PBEsol": 5.47, "HSE06": 6.88, "DD-PBE0": 9.55}}, "definitions": "A cell's barrier is the highest top on the lowest chain of hops found that takes the guest from its lowest site to a site at least 10 Å away, and counts from the lowest site. The search, in r²SCAN, pulled the guest from the low sites in many directions, ran elastic bands between some of them, converged the saddles that mattered, and relaxed to both sides of each. The other methods were run only at the first site and r²SCAN's one or two highest tops, so they can miss their own highest. It's that atom's own barrier, with no field and no other defect. The charge is the whole cell's, and the barrier has no correction for its images. The film's strain energy is that of its atoms as they stand, with the guest taken away, over the untouched film. Its lasting change compares the last site with the first, each emptied and relaxed. Two of the film's atoms count as bonded up to 0.33 Å over their covalent radii's sum, unless both are Si, Ge, B or P and they share two or more N, O or C neighbours. A bond is listed as broken or made only if their distance also changes by over 0.5 Å, and a metal's contacts with metals, Si or Ge aren't listed.", "this_charge's_mean_energy_over_the_stablest_at_mid-gap_eV": {"r²SCAN": 0.35, "HSE06": 0.47}, "mean_barrier_eV": {"r²SCAN": 0.42, "r²SCAN+rVV10": 0.39, "PBEsol": 0.34, "HSE06": 0.52, "DD-PBE0": 0.49}, "methods_spread_percent_of_r²SCAN's": 43, "methods_agree_on_the_cells'_order": true, "rates": {"about": "log₁₀ of the rate a second of such a move, from each method's mean barrier, with an assumed prefactor of 10¹³ a second, no field, and the film and the charge unchanged. An error of 0.2 eV is 1.5 powers of ten at 400 °C.", "100 °C": {"r²SCAN": 7.3, "r²SCAN+rVV10": 7.7, "PBEsol": 8.4, "HSE06": 6.0, "DD-PBE0": 6.4, "r²SCAN's_slowest_and_fastest_cells": [5.4, 9.3]}, "400 °C": {"r²SCAN": 9.9, "r²SCAN+rVV10": 10.1, "PBEsol": 10.5, "HSE06": 9.1, "DD-PBE0": 9.3, "r²SCAN's_slowest_and_fastest_cells": [8.8, 11.0]}}, "by_cell": {"cell 1": {"search": "46 pulls and 3 bands met 17 sites and 2 converged saddles, in 1,288 force calls, until nothing was left to try.", "barrier_eV": {"r²SCAN": 0.27, "r²SCAN+rVV10": 0.27, "PBEsol": 0.21, "HSE06": 0.32, "DD-PBE0": 0.32}, "r²SCAN": {"lowest_site": {"film's_bonds_changed": "none", "neighbours_Å": "none (the nearest is H at 2.85)", "guest's_Bader_charge_e": 0.1, "cell's_moment_μB": 1.0, "guest's_Hirshfeld_moment_μB": 0.65, "highest_filled_level": {"over_the_film's_valence_edge_eV": 3.25, "share_on_the_guest": 0.56}, "lowest_empty_level": {"over_the_film's_valence_edge_eV": 4.32, "share_on_the_guest": 0.53}, "film's_strain_energy_eV": 0.02, "atoms_within_3.6_Å_of_the_guest_xyz": "H -1.72 -2.04 -1.02; H -0.35 -1.93 2.12; O 2.22 -1.31 -1.32; H -1.65 1.53 1.84; O 2.43 1.27 -1.27; H -2.92 0.48 -0.64; O 2.68 1.08 1.34; H -1.28 1.44 -2.61; H 0.35 2.11 -2.64; H 0.33 0.72 3.32; Si 2.70 2.12 0.09; O 1.46 3.16 0.25"}, "highest_top": {"distance_from_the_lowest_site_Å": 4.2, "film's_bonds_changed_since_then": "none", "neighbours_Å": "none (the nearest is H at 2.37)", "guest's_Bader_charge_e": 0.1, "cell's_moment_μB": 1.0, "guest's_Hirshfeld_moment_μB": 0.61, "highest_filled_level": {"over_the_film's_valence_edge_eV": 3.42, "share_on_the_guest": 0.51}, "film's_strain_energy_eV": 0.12, "atoms_within_3.6_Å_of_the_guest_xyz": "H 2.00 -1.16 0.52; O -2.51 1.06 -0.14; O -0.83 1.75 -2.02; H 2.01 0.32 -1.97; H 0.59 -0.64 2.70; H -0.15 -2.09 2.03; H 0.85 -2.88 -1.15; H 0.73 3.14 0.49; C -0.09 -1.46 2.92; H -0.87 2.33 2.20; O -2.55 -0.21 2.14; C 1.58 0.47 -2.96; Si -2.36 1.95 -1.50; H 1.05 -0.43 -3.24; H -3.14 -1.38 -0.29; C 2.92 -1.77 0.55; Si -2.91 1.22 1.44"}, "hops": [{"top_eV": 0.27, "neighbours_at_the_top_Å": "none (the nearest is H at 2.37)", "next_site_eV": 0.14, "neighbours_there_Å": "none (the nearest is H at 2.64)", "guest_moves_Å": 5.8, "film's_largest_move_Å": 0.6, "lesser_sites_passed": 1}, {"top_eV": 0.23, "neighbours_at_the_top_Å": "none (the nearest is H at 2.39)", "next_site_eV": 0.12, "neighbours_there_Å": "none (the nearest is H at 2.63)", "guest_moves_Å": 4.8, "film's_largest_move_Å": 0.7}], "film's_bonds_changed_at_the_end": "none", "lasting_change_in_the_film_eV": 0.0}}, "cell 2": {"search": "96 pulls and 1 bands met 31 sites and 11 converged saddles, in 4,950 force calls, of which the last 3,749 gained little or nothing.", "barrier_eV": {"r²SCAN": 0.57, "r²SCAN+rVV10": 0.53, "PBEsol": 0.47, "HSE06": 0.69, "DD-PBE0": 0.67}, "r²SCAN": {"lowest_site": {"film's_bonds_changed": "none", "neighbours_Å": "none (the nearest is H at 2.38)", "guest's_Bader_charge_e": 0.09, "cell's_moment_μB": 1.0, "guest's_Hirshfeld_moment_μB": 0.64, "highest_filled_level": {"over_the_film's_valence_edge_eV": 3.14, "share_on_the_guest": 0.54}, "lowest_empty_level": {"over_the_film's_valence_edge_eV": 4.19, "share_on_the_guest": 0.51}, "film's_strain_energy_eV": 0.04, "atoms_within_3.6_Å_of_the_guest_xyz": "H -1.10 -1.94 -0.83; H 2.48 -1.41 0.45; H -0.18 2.93 -0.01; H -1.63 2.31 0.79; H 0.93 -1.26 2.51; O 1.41 -0.71 -2.53; H -0.13 2.48 1.70; H 2.39 1.41 1.46; H 0.68 -3.04 0.33; C -0.75 2.94 0.92; O -0.59 0.90 -3.03; H -2.12 -1.29 -2.11; C -1.86 -2.21 -1.58; Si 2.91 -0.61 -1.87; C 3.12 -1.70 -0.39"}, "highest_top": {"distance_from_the_lowest_site_Å": 9.8, "film's_bonds_changed_since_then": "none", "neighbours_Å": "H 2.20, H 2.33", "guest's_Bader_charge_e": 0.09, "cell's_moment_μB": 1.0, "guest's_Hirshfeld_moment_μB": 0.6, "highest_filled_level": {"over_the_film's_valence_edge_eV": 3.33, "share_on_the_guest": 0.47}, "lowest_empty_level": {"over_the_film's_valence_edge_eV": 4.3, "share_on_the_guest": 0.45}, "film's_strain_energy_eV": 0.39, "atoms_within_3.6_Å_of_the_guest_xyz": "H 1.44 0.01 -1.67; H -0.29 -2.18 0.78; H -1.09 2.23 -0.06; H -1.66 1.35 1.39; H -0.60 -0.16 2.66; H 1.84 -1.92 0.91; C -1.44 2.34 0.97; H -2.63 1.09 -1.34; C -1.05 -2.97 0.70; C 2.31 0.29 -2.28; H -1.38 -3.00 -0.33; H 2.82 0.25 1.79; H 0.70 -1.27 3.12; H 1.97 -2.76 -0.63; H 2.80 1.13 -1.78; O 1.19 2.57 2.11; C -0.11 -0.65 3.51; C 2.46 -2.61 0.34"}, "hops": [{"top_eV": 0.1, "top_is": "the highest point of a pull or a band, as no saddle converged", "neighbours_at_the_top_Å": "none (the nearest is H at 2.49)", "next_site_eV": 0.02, "neighbours_there_Å": "none (the nearest is H at 2.63)", "guest_moves_Å": 1.8, "film's_largest_move_Å": 0.3}, {"top_eV": 0.37, "neighbours_at_the_top_Å": "none (the nearest is H at 2.40)", "next_site_eV": 0.22, "neighbours_there_Å": "none (the nearest is H at 2.52)", "guest_moves_Å": 7.1, "film's_largest_move_Å": 1.5, "lesser_sites_passed": 1}, {"top_eV": 0.57, "neighbours_at_the_top_Å": "H 2.20, H 2.33", "next_site_eV": 0.0, "neighbours_there_Å": "none (the nearest is H at 2.38)", "guest_moves_Å": 5.9, "film's_largest_move_Å": 1.7}], "film's_bonds_changed_at_the_end": "none", "lasting_change_in_the_film_eV": 0.0}}, "cell 3": {"search": "107 pulls and 8 bands met 34 sites and 9 converged saddles, in 5,201 force calls, of which the last 3,722 gained little or nothing.", "barrier_eV": {"r²SCAN": 0.42, "r²SCAN+rVV10": 0.37, "PBEsol": 0.35, "HSE06": 0.55, "DD-PBE0": 0.49}, "r²SCAN": {"lowest_site": {"film's_bonds_changed": "none", "neighbours_Å": "none (the nearest is H at 2.54)", "guest's_Bader_charge_e": 0.07, "cell's_moment_μB": 1.0, "guest's_Hirshfeld_moment_μB": 0.69, "highest_filled_level": {"over_the_film's_valence_edge_eV": 2.74, "share_on_the_guest": 0.6}, "lowest_empty_level": {"over_the_film's_valence_edge_eV": 3.86, "share_on_the_guest": 0.55}, "film's_strain_energy_eV": 0.01, "atoms_within_3.6_Å_of_the_guest_xyz": "H -2.06 -1.11 0.99; O -2.04 0.35 -1.90; H 0.18 2.54 -1.62; H 2.33 -0.93 -1.75; H 0.93 2.74 1.45; H 2.17 -1.98 1.67; H -0.01 -3.14 -1.42; Si -1.16 1.10 -3.08; H -0.07 0.75 3.42; H 1.38 -3.22 0.69; O 0.01 0.10 -3.58; H -3.12 1.62 0.73; C -2.67 -1.70 1.70"}, "highest_top": {"distance_from_the_lowest_site_Å": 5.7, "film's_bonds_changed_since_then": "none", "neighbours_Å": "none (the nearest is H at 2.71)", "guest's_Bader_charge_e": 0.1, "cell's_moment_μB": 1.0, "guest's_Hirshfeld_moment_μB": 0.62, "highest_filled_level": {"over_the_film's_valence_edge_eV": 3.54, "share_on_the_guest": 0.55}, "lowest_empty_level": {"over_the_film's_valence_edge_eV": 4.52, "share_on_the_guest": 0.51}, "film's_strain_energy_eV": 0.28, "atoms_within_3.6_Å_of_the_guest_xyz": "H -0.01 -2.45 -1.15; H -0.90 2.16 1.38; O 1.72 -0.09 -2.14; O -1.15 -0.89 2.49; H 2.84 -0.45 0.58; H 1.15 2.68 -0.94; H -0.80 -1.69 -2.54; C 0.03 -2.33 -2.23; C -1.73 1.87 2.02; H -2.53 1.52 1.36; H -2.42 -2.28 -0.73; H -0.93 1.40 -3.05; H 2.70 2.23 -0.23; H 1.54 2.61 1.78; Si -1.31 0.55 3.23; H -3.25 -1.34 0.51; C 2.21 2.54 -1.15; Si 1.67 -1.63 -2.72"}, "hops": [{"top_eV": 0.42, "top_is": "a site with next to no barrier beside it", "neighbours_at_the_top_Å": "none (the nearest is H at 2.71)", "next_site_eV": 0.23, "neighbours_there_Å": "O 2.64", "guest_moves_Å": 7.7, "film's_largest_move_Å": 1.7, "lesser_sites_passed": 1}, {"top_eV": 0.32, "neighbours_at_the_top_Å": "none (the nearest is H at 2.52)", "next_site_eV": 0.32, "neighbours_there_Å": "none (the nearest is H at 2.56)", "guest_moves_Å": 2.6, "film's_largest_move_Å": 0.9, "lesser_sites_passed": 1}], "film's_bonds_changed_at_the_end": "none", "lasting_change_in_the_film_eV": 0.0}}}, "run_times": ["further relaxations at one charge, in r²SCAN at the searches' cutoff, in our DFT code, 3 runs (144 atoms): 67 to 77 s each on one H100.", "a stretch of the search for hops, in r²SCAN at the searches' cutoff, in our DFT code, 3 runs (144 atoms): 246 to 941 s each on one H100.", "single points in r²SCAN, with the search for lower states, in our DFT code, 6 runs (143 to 144 atoms): 110 to 473 s each on 8 vCPUs (AMD EPYC 9755).", "single points in r²SCAN, then r²SCAN+rVV10, then PBEsol, with the search for lower states, in our DFT code, 9 runs (144 atoms): 147 to 197 s each on 8 vCPUs (AMD EPYC 9755).", "single points in HSE06, then DD-PBE0, with the search for lower states, in our DFT code, 9 runs (144 atoms): 23 to 31 s each on one H100.", "relaxations of the film with the guest taken out, in r²SCAN at the searches' cutoff, in our DFT code, 3 runs (143 atoms): 208 to 287 s each on 4 vCPUs (AMD EPYC 9755)."]}